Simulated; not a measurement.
{"series": "recombinative desorption, as the reaction changes (crystal: 4H-SiC; face: (0001); cover of the other sites: H; site: two neighbouring top atoms)", "what_changes": "the reaction", "about": "These values are gathered from the members' own records, and the series may have further members that aren't given here. A pair of members is compared in the methods that have both. The methods disagree on it if two put it in opposite orders, each by more than any stated margin, and it's otherwise too close to tell if one is within that margin. Signs are counted likewise. A percentage is null where the mean size is within the margin. Agreement between methods doesn't show that they're right.", "quantities": [{"quantity": "the reaction energy, in eV", "methods_and_checks": ["Plane-wave PAW DFT on slabs in the DFT code, with no zero-point terms. A learned potential proposed the structures, r²SCAN+rVV10 converged them, and any other method is a single point on those. This sort of step missed our check against measurements. Against 6 measured barriers to the desorption of H₂ from Si, Ge and diamond, and of HCl and HBr from Ge, with zero-point terms added and the lowest of our mechanisms for each, r²SCAN+rVV10 was off by 0.33 eV on average (15% of their mean size), and too high in 4. On the same structures the error was 0.34 eV (15%) in HSE06-D3(BJ), 0.43 eV (19%) in rev-vdW-DF2, 0.49 eV (21%) in RPBE. Of 8 differences over 0.3 eV between those cases, r²SCAN+rVV10 had the right sign in 8, and was off by 0.63 eV (39%) on average. Most of the references rest on desorption peaks with an assumed prefactor, and are uncertain by about 15%. The largest misses, on diamond, are each for one mechanism. RPBE has no dispersion term, so can put a state that dispersion binds, as it does a large adsorbed molecule, far too high. The methods' agreement is therefore also counted without it."], "members": [{"member": "Cl* + H* → HCl(g), at two neighbouring top atoms (Si–Cl and Si–H)", "note": "Its own record lists a doubt.", "r²SCAN+rVV10": 4.18, "HSE06-D3(BJ)": 4.35, "rev-vdW-DF2": 4.09, "RPBE": 3.49, "ωB97M-V": 4.65}, {"member": "H* + H* → H₂(g), at two neighbouring top atoms (Si–H and Si–H)", "note": "Its own record lists a doubt.", "r²SCAN+rVV10": 3.17, "HSE06-D3(BJ)": 3.36, "rev-vdW-DF2": 3.13, "RPBE": 2.85, "ωB97M-V": 3.65}], "agreement": {"margin": 0.03, "all methods but RPBE": {"on_each_member's_sign": {"agree": 2, "disagree": 0}, "on_each_pair's_order": {"agree": 1, "disagree": 0}}, "all methods": {"on_each_member's_sign": {"agree": 2, "disagree": 0}, "on_each_pair's_order": {"agree": 1, "disagree": 0}}, "HSE06-D3(BJ) against r²SCAN+rVV10": {"on_each_member's_sign": {"agree": 2, "disagree": 0}, "on_each_pair's_order": {"agree": 1, "disagree": 0}, "mean_difference": 0.18, "mean_absolute_difference_as_percent_of_the_mean_size": 4.9, "mean_absolute_difference_in_changes_between_members_as_percent_of_their_mean_size": 2.0}, "rev-vdW-DF2 against r²SCAN+rVV10": {"on_each_member's_sign": {"agree": 2, "disagree": 0}, "on_each_pair's_order": {"agree": 1, "disagree": 0}, "mean_difference": -0.065, "mean_absolute_difference_as_percent_of_the_mean_size": 1.8, "mean_absolute_difference_in_changes_between_members_as_percent_of_their_mean_size": 5.0}, "ωB97M-V against r²SCAN+rVV10": {"on_each_member's_sign": {"agree": 2, "disagree": 0}, "on_each_pair's_order": {"agree": 1, "disagree": 0}, "mean_difference": 0.475, "mean_absolute_difference_as_percent_of_the_mean_size": 12.9, "mean_absolute_difference_in_changes_between_members_as_percent_of_their_mean_size": 1.0}, "RPBE against r²SCAN+rVV10": {"on_each_member's_sign": {"agree": 2, "disagree": 0}, "on_each_pair's_order": {"agree": 1, "disagree": 0}, "mean_difference": -0.505, "mean_absolute_difference_as_percent_of_the_mean_size": 13.7, "mean_absolute_difference_in_changes_between_members_as_percent_of_their_mean_size": 36.6}}}]}